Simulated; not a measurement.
{"formula": "ZnMnSiO4", "space_group": "Cmcm", "property": "band gap", "method": {"name": "HSE06, without phonons or spin–orbit coupling", "program": "dft", "known_error": "In our tests on eight chalcogenides of divalent manganese, HSE06 missed the measured gap by 0.3 eV on average, and was about 1 eV too narrow in the one oxide."}, "notes": ["Excitations within a partly filled d shell can absorb light far below this gap.", "Coordinates of k are in the reciprocal axes of the conventional cell.", "The remaining notes are on the crystal's structure and ground state.", "r²SCAN+U can choose the wrong magnetic order, or give one to a crystal that really has none."], "structure": {"cell": {"a": 5.738, "b": 8.728, "c": 6.126}, "sites": [["Zn", "4c", 0, 0.3364, 0.25], ["Mn", "4a", 0, 0, 0], ["Si", "4c", 0, 0.6446, 0.25], ["O", "8f", 0, 0.2467, 0.5349], ["O", "8g", 0.2237, 0.5247, 0.25]], "relaxed_in": "r²SCAN+U (U = 1.7 eV on Mn)", "starting_structure": "a calculated one from the Alexandria database"}, "values": {"band_gap_eV": 3.34, "gap_type": "indirect", "valence_top_at": "zone-boundary point k = (0, 1, 0)", "conduction_bottom_at": "Γ", "least_direct_gap_eV": 3.38, "least_direct_gap_at": "Γ", "sizes_of_the_largest_moments_within_atomic_spheres_μB": {"Mn": 4.28}}, "ground_state": {"method": "r²SCAN+U", "program": "dft", "energy_above_hull_meV_per_atom": 28, "band_gap_eV": 2.29, "magnetic_order": "antiferromagnetic"}, "run_times": {"this_property": ["HSE06 single point with band energies (14 atoms, 48 k-points, bands at 4 k-points, spin-polarised): 31 s on 16 vCPUs (AMD EPYC)."]}}